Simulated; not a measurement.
{"formula": "InAlP2", "space_group": "P-4m2", "property": "a dopant's or impurity's charge states, levels and formation energy", "of": {"defect": "Sn on In's site"}, "series": ["Guests on In's site in InAlP2 (P-4m2)", "Sn on In's site in different crystals"], "results": {"r²SCAN": {"method": {"name": "r²SCAN supercell at one k-point, searched from several starting structures in PBEsol, corrected for its size, and set against HSE06's band edges, with the energies of the states that are stable or nearly so from a larger supercell of 96 atoms", "program": "VASP 6.6.1 for the supercells and the alignment of the band edges, and our DFT code for the host's permittivities, gap in HSE06 and competing phases, with our own scripts for the search, the relaxations and the size correction", "known_error": "As it's run here, 16 levels of single donors were 0.12 eV from measured ones on average, or 39% of their mean depth. It gave no value for 4 more, which may be the harder ones. The tests of the method as it's run here weren't blind: the calculation, and our rules for which values count, were refined after results on those cases had been seen, though nothing was fitted to them. With earlier builds and no larger supercell, a blind test missed our pass mark on 20 donors, whose depths were 0.15 eV from measured ones on average (75% of the mean depth). Formation energies were checked only for 8 interstitial 3d metals in Si, and were 0.43 eV (16%) from measured ones on average, and mostly too low.", "formation_energies": "They are VASP's, all lowered by 0.01 eV, which is our DFT code's difference from it on single points at a charge of +1, each with its own elements. That is because VASP's PAW files here are lighter."}, "values": {"host_band_gap_in_HSE06_eV": 2.27, "stable_charges": [1, 0], "further_charges_may_be_stable": true, "transition_levels": [{"charges": "+1/0", "above_valence_band_eV": null, "below_conduction_band_eV": null}], "formation_energy_with_fermi_level_at_valence_band_top_eV": {"+1": -0.99, "0": null, "-1": 3.28}, "formation_energy_with_fermi_level_in_mid_gap_eV": 0.14, "growth_for_these_energies": {"favours_the_defect": "most", "chemical_potentials_from_elements_at_0_K_eV": {"Sn": 0.0, "In": -0.65}, "in_equilibrium_with": ["the phases into which the crystal would decompose, in its place", "solid SnP from our own calculations", "solid InP from the Materials Project"]}, "unpaired_electrons": {"+1": 0, "0": 1}}, "bader_charges": {"method": "Bader's partition of r²SCAN's density in our DFT code, on VASP's structures and spins, in units of e. They are usually much smaller than formal charges.", "by_the_cell's_charge": {"+1": {"guest": 1.08, "atom_that_it_replaces": 0.97, "nearest_neighbours": [{"element": "P", "count": 4, "mean_charge": -1.48, "in_the_perfect_crystal": -1.59}]}}}, "second_code": {"method": "Our DFT code repeated the stable states in r²SCAN as single points on VASP's structures and spins, with its own PAW files and its own energies of the elements. It then searched each for a lower electronic state, with the spin free and the atoms held. The structures, the band edges, any change in a larger supercell and any hydrogen-like estimate are taken from the first calculation, so those aren't checked. For a localised carrier only the closed shell at its structure was repeated, since its energy is taken from that.", "formation_energy_from_the_elements_in_mid_gap": {"VASP_eV": 0.8, "dft_eV": 0.79, "difference_as_percent": -0.9}, "search_by_charge": {"+1": "It found no state more than 0.05 eV lower."}}}, "HSE06": {"method": {"name": "HSE06 supercell at one k-point, with the atoms relaxed from where r²SCAN left them after a search in PBEsol, and corrected for its size, with r²SCAN's changes of energy in a larger supercell of 96 atoms", "program": "Our DFT code, after the semilocal runs in VASP 6.6.1, with our own scripts for the search, the relaxations and the size correction", "known_error": "As it's run here, 19 levels of single donors were 0.10 eV from measured ones on average, or 32% of their mean depth. It gave no value for 1 more, which may be the harder ones. The tests of the method as it's run here weren't blind: the calculation, and our rules for which values count, were refined after results on those cases had been seen, though nothing was fitted to them. With an earlier build of VASP, no larger supercell and the atoms held, a blind test missed our pass mark on 20 donors, whose depths were 0.13 eV from measured ones on average (59% of the mean depth)."}, "values": {"host_band_gap_eV": 2.27, "stable_charges": [1, 0, -1], "further_charges_may_be_stable": true, "transition_levels": [{"charges": "+1/0", "above_valence_band_eV": 2.11, "below_conduction_band_eV": 0.16}, {"charges": "0/-1", "above_valence_band_eV": 2.17, "below_conduction_band_eV": 0.09}], "capture_of_a_carrier": {"charge_before": 0, "captures": "hole", "zero_phonon_line_eV": 2.11, "relaxation_energy_eV": 0.14, "mean_phonon_energy_meV": 40, "huang_rhys_factor": 3.6, "classical_barrier_to_nonradiative_capture_eV": 6.71, "emission_peak_if_radiative_eV": 1.97, "emission_width_at_300_K_eV": 0.22}}, "second_code": {"method": "For a random sample, VASP repeated this study in HSE06 with its own PAW files, from the same structures of r²SCAN's, which it relaxed. It shares the host's gap, the step from the supercell's k-point to the valence-band top, the permittivity and r²SCAN's changes in a larger supercell. It tried only the spins that r²SCAN had, and made no search for a lower state.", "levels_above_valence_band": {"(+1/0)": {"dft_eV": 2.11, "VASP_eV": 2.11, "difference_as_percent_of_the_gap": 0.1}, "(0/−1)": {"dft_eV": 2.17, "VASP_eV": 2.19, "difference_as_percent_of_the_gap": 0.9}}, "formation_energy_from_the_elements_in_mid_gap": {"dft_eV": 0.72, "VASP_eV": 0.72, "difference_as_percent": -0.8}}}, "DD-RSH-CAM": {"method": {"name": "DD-RSH-CAM supercell at one k-point, with the atoms relaxed from where r²SCAN left them after a search in PBEsol, and corrected for its size, with r²SCAN's changes of energy in a larger supercell of 96 atoms", "program": "Our DFT code, after the semilocal runs in VASP 6.6.1, with our own scripts for the search, the relaxations and the size correction", "known_error": "As it's run here, 20 levels of single donors were 0.15 eV from measured ones on average, or 50% of their mean depth, and mostly too deep. The tests of the method as it's run here weren't blind: the calculation, and our rules for which values count, were refined after results on those cases had been seen, though nothing was fitted to them. With an earlier build of VASP, no larger supercell and the atoms held, a blind test missed our pass mark on 17 donors, whose depths were 0.19 eV from measured ones on average (79% of the mean depth)."}, "values": {"host_band_gap_eV": 2.38, "stable_charges": null, "transition_levels": [{"charges": "+1/0", "above_valence_band_eV": null, "below_conduction_band_eV": null}, {"charges": "0/-1", "above_valence_band_eV": null, "below_conduction_band_eV": null}]}, "second_code": {"method": "For a random sample, VASP repeated this study in DD-RSH-CAM with its own PAW files, from the same structures of r²SCAN's, which it relaxed. It shares the host's gap, the step from the supercell's k-point to the valence-band top, the permittivity and r²SCAN's changes in a larger supercell. It tried only the spins that r²SCAN had, and made no search for a lower state.", "differences": "The charges that come out stable in the supercell, before any doubt of them, are +1, −1 in our DFT code, but +1, 0, −1 in VASP."}}}, "agreement": "The functionals r²SCAN and HSE06 agree that this defect can turn positive (a donor level), but not on whether it can also turn negative (an acceptor level): in r²SCAN it is stable at a charge of +1 and 0; in HSE06 at +1, 0 and −1. A level counts here however deep it is, and needn't dope the crystal. Further charges may be stable in each. The defect has no settled list of charges in DD-RSH-CAM. No level has a value in two of them. Levels that aren't settled in r²SCAN and DD-RSH-CAM are left out of this comparison, and may differ more. These results aren't independent: the hybrids start from r²SCAN's structures and spins, or from each other's, and try no other charge, and r²SCAN takes HSE06's band edges.", "formation_energy_from_the_elements_in_mid_gap": {"about": "The guest comes from its element at 0 K, and any atom that it replaces returns to its own, so no compound limits their chemical potentials. The Fermi level is in the middle of HSE06's gap, and each method has its own lowest charge there. The elements have r²SCAN's structures and magnetic orders in each method, but for weak moments and moves worth under 0.05 eV, and any change that r²SCAN found in a larger supercell is added in each. Unless it's noted otherwise, the r²SCAN and rev-vdW-DF2 values are VASP's, shifted by our DFT code's difference from it on single points in r²SCAN. The HSE06 value comes from the same code and supercells as its levels, with no dispersion forces. The rev-vdW-DF2 value comes from single points in VASP on r²SCAN's structures and spins, at each charge within 0.5 eV of the lowest in r²SCAN. HSE06's and rev-vdW-DF2's formation energies haven't been checked against measurements.", "r²SCAN": {"program": "VASP, shifted towards our DFT code", "charge": 1, "energy_eV": 0.79}, "HSE06": {"program": "our DFT code", "charge": 1, "energy_eV": 0.72, "by_charge_with_fermi_level_at_valence_band_top_eV": {"+1": -0.41, "0": 1.7, "−1": 3.87}}, "rev-vdW-DF2": {"program": "VASP, shifted towards our DFT code", "charge": 1, "energy_eV": 0.6}, "agreement": {"on_the_sign": "they agree", "spread_eV": 0.19, "spread_as_percent_of_the_mean_size": 27}}, "explaining_quantities": {"about": "These are for the first supercell, and the charges that came out stable, except those whose energy is only an estimate. Each functional relaxes from the last one's structure, and stops once it's predicted to gain under 8 meV more (16 in r²SCAN, after its first step), so distances may be a few hundredths of an Å off its own minimum, or still the last one's. One k-point can split bonds that should be equal, by as much as 6% for a soft centre in a narrow gap, and so a splitting of that size doesn't show a real distortion. A guest's move off its site may be false too. Orbitals are Kohn–Sham ones at the supercell's one k-point, which misses the band edges, and count from that functional's own valence-band top with no correction for the cell's charge, so they aren't transition levels. The nearest atoms needn't all be bonded.", "host_band_edges_on_r²SCAN's_structure_with_the_mean_potentials_aligned": {"r²SCAN": {"valence_band_top_eV": 0.0, "conduction_band_bottom_eV": 1.92}, "HSE06": {"valence_band_top_eV": -0.27, "conduction_band_bottom_eV": 2.0}}, "host_static_permittivity_in_r²SCAN_principal_values": [10.9, 10.9, 11.0], "r²SCAN": {"moments_and_shares": "within VASP's atomic spheres", "nearest_atoms_of_the_replaced_atom_Å": {"P": [2.54, 2.54, 2.54, 2.54]}, "by_charge": {"+1": {"no_atom_moved_in_this_functional": true, "nearest_atoms_Å": {"P": [2.51, 2.51, 2.51, 2.51]}, "guest_off_its_site_Å": 0.0, "largest_move_of_a_host_atom_Å": 0.05, "the_cell's_moment_μB": 0, "highest_filled_orbital": {"eV": -0.43, "percent_on_the_guest": 0}, "lowest_empty_orbital": {"eV": 1.97, "percent_on_the_guest": 22}}, "0": {"is_settled": false, "nearest_atoms_Å": {"P": [2.6, 2.6, 2.61, 2.61]}, "guest_off_its_site_Å": 0.01, "largest_move_of_a_host_atom_Å": 0.08, "percent_of_the_trapped_carrier_on_the_guest": 33}}}, "HSE06": {"moments_and_shares": "Hirshfeld's and Voronoi's, in our DFT code", "nearest_atoms_of_the_replaced_atom_Å": {"P": [2.54, 2.54, 2.54, 2.54]}, "by_charge": {"+1": {"no_atom_moved_in_this_functional": true, "nearest_atoms_Å": {"P": [2.51, 2.51, 2.51, 2.51]}, "guest_off_its_site_Å": 0.0, "largest_move_of_a_host_atom_Å": 0.05, "the_cell's_moment_μB": 0, "highest_filled_orbital": {"eV": -0.46, "percent_on_the_guest": 0}, "lowest_empty_orbital": {"eV": 2.38, "percent_on_the_guest": 7}}, "0": {"nearest_atoms_Å": {"P": [2.56, 2.56, 2.57, 2.57]}, "guest_off_its_site_Å": 0.01, "largest_move_of_a_host_atom_Å": 0.04, "the_cell's_moment_μB": 1, "moment_on_the_guest_μB": 0.14, "highest_filled_orbital": {"eV": 2.03, "percent_on_the_guest": 14}, "lowest_empty_orbital": {"eV": 2.42, "percent_on_the_guest": 8}}, "-1": {"nearest_atoms_Å": {"P": [2.55, 2.56, 2.61, 3.11]}, "guest_off_its_site_Å": 0.94, "largest_move_of_a_host_atom_Å": 0.37, "the_cell's_moment_μB": 0, "highest_filled_orbital": {"eV": 1.27, "percent_on_the_guest": 23}, "lowest_empty_orbital": {"eV": 2.59, "percent_on_the_guest": 7}}}}, "DD-RSH-CAM": {"moments_and_shares": "Hirshfeld's and Voronoi's, in our DFT code", "nearest_atoms_of_the_replaced_atom_Å": {"P": [2.54, 2.54, 2.54, 2.54]}, "by_charge": {"+1": {"is_settled": false, "no_atom_moved_in_this_functional": true, "nearest_atoms_Å": {"P": [2.51, 2.51, 2.52, 2.52]}, "guest_off_its_site_Å": 0.0, "largest_move_of_a_host_atom_Å": 0.05, "the_cell's_moment_μB": 0, "highest_filled_orbital": {"eV": -0.46, "percent_on_the_guest": 0}, "lowest_empty_orbital": {"eV": 2.51, "percent_on_the_guest": 7}}, "-1": {"is_settled": false, "nearest_atoms_Å": {"P": [2.55, 2.55, 2.61, 3.09]}, "guest_off_its_site_Å": 0.93, "largest_move_of_a_host_atom_Å": 0.38, "the_cell's_moment_μB": 0, "highest_filled_orbital": {"eV": 1.27, "percent_on_the_guest": 23}, "lowest_empty_orbital": {"eV": 2.72, "percent_on_the_guest": 6}}}}}, "structure": {"host": {"relaxed_in": "r²SCAN", "relaxed_by": "our DFT code", "cell": {"a": 4.016, "c": 5.694}, "sites": [["In", "1a", 0, 0, 0], ["Al", "1c", 0.5, 0.5, 0.5], ["P", "2g", 0, 0.5, 0.2724]], "starting_structure": "a calculated one, made by putting other elements into a structure from the Materials Project or the Crystallography Open Database and relaxing it with the learned potential PET-OMat"}, "defect_in_r²SCAN": {"supercell_vectors_Å": [[-4.016, -8.033, -5.694], [4.016, -8.033, 5.694], [-8.033, 4.016, 5.694]], "the_16_nearest_atoms_from_the_guest_by_charge_Å": {"+1": [["P", 2.0, 0.0, -1.52], ["P", -0.01, 2.0, 1.52], ["P", 0.0, -2.0, 1.52], ["P", -2.0, 0.0, -1.52], ["Al", 1.98, -2.03, -2.84], ["Al", 2.03, 1.98, 2.84], ["Al", 2.03, -1.99, 2.84], ["Al", -1.99, 2.03, -2.84], ["Al", 1.99, 2.03, -2.84], ["Al", -2.03, -2.0, 2.84], ["Al", -1.99, -2.03, -2.85], ["Al", -2.04, 1.99, 2.85], ["In", -4.04, 0.0, 0.04], ["In", 4.05, -0.01, 0.02], ["In", 0.01, 4.05, -0.03], ["In", 0.0, -4.06, -0.03]], "0, not settled": [["P", 2.05, -0.01, -1.6], ["P", -0.01, -2.07, 1.58], ["P", -2.05, -0.02, -1.61], ["P", 0.0, 2.06, 1.6], ["In", 0.0, 4.01, -0.01], ["In", 4.02, 0.0, 0.0], ["In", -4.02, -0.01, -0.01], ["In", 0.01, -4.03, -0.02], ["Al", -2.01, 2.01, -2.86], ["Al", -2.02, 2.01, 2.86], ["Al", 2.0, 2.01, -2.87], ["Al", 2.01, -2.03, 2.86], ["Al", 2.02, 2.01, 2.87], ["Al", -2.02, -2.03, 2.86], ["Al", 2.01, -2.03, -2.87], ["Al", -2.01, -2.03, -2.87]]}}}, "notes": {"on all the methods": ["Charges from +1 to −1 were calculated, in a supercell of 48 atoms whose images lie 10.6 Å apart. There, at one mean-value k-point, away from Γ, VASP relaxed 29 defect structures with PBEsol, and then, with r²SCAN, the best at each charge that the defect held. A relaxation stops, often at its first step in the second functional, once it is predicted to gain under 4 meV more in the first or 8 meV in the second (16 after its first step), and that gain is counted. One that runs out of steps may have up to 50 meV left. The size correction (after Kumagai and Oba) uses a static permittivity of 10.9 to 11.0 by axis. Of the structures in PBEsol, 12 began from random distortions, at charges of +1, 0 and −1. Where PBEsol left other forms near the best there, the lowest few were relaxed in r²SCAN too. Last, three in PBEsol began from the best structure of a nearby charge. That stage found no clearly lower state that is counted.", "Only the nearest neighbours are listed, so longer bonds may be left out.", "Every value leaves out spin–orbit coupling, which in r²SCAN narrows the host's gap by 0.05 eV (3%).", "The host was relaxed with its symmetry kept. On a coarser k-mesh that both codes took, VASP's gap with the supercell's PAW files differs from our DFT code's in HSE06 by +0.003 eV (+0.1%), and in DD-RSH-CAM by +0.011 eV (+0.5%).", "DD-RSH-CAM's share of exact exchange comes from the electronic permittivity in r²SCAN, and wasn't made self-consistent. Fitted to the screening in the random-phase approximation on r²SCAN's bands, its inverse range is 1.22 Å⁻¹.", "The search can still miss a lower structure. In 91 settled defects of a random sample, twelve further random starting structures at each charge that they held lowered the least energy at some Fermi level by over 0.1 eV in 11, in r²SCAN's first supercell. The median of those falls was 0.4 eV (17% of the gap), and the largest 1.9 eV. Counting unstable charges too, 27 of 424 states fell by over 0.1 eV. This record's values include no such further random structures.", "To scale any error here, 0.1 eV is 4.4% of this crystal's gap in HSE06. The tests and other runs of ours that the methods' notes cite mostly used earlier builds of the programs."], "on r²SCAN": ["Aligned by the mean electrostatic potential, HSE06's valence-band top lies 0.27 eV below r²SCAN's, and its conduction-band bottom 0.08 eV above r²SCAN's, whose gap is 1.92 eV with the supercell's settings. Unless it is said below, a deep level stays put while those edges move, so its depth changes by that edge's shift.", "With r²SCAN, VASP also relaxed the states that are stable or nearly so in a larger supercell, of 96 atoms whose images lie 13.9 Å apart, and corrected them likewise. That changed their energies by −0.02 eV at +1, −0.03 eV at 0, 0.00 eV at 0 with the electron trapped and −0.19 eV at −1. The results include those changes, while the structures and the relaxation that follows a capture are the first cell's. Any other charge takes the change of the nearest one that was repeated without a trapped carrier. Counting from the valence-band top, the first cell alone gave (+1/0) at 1.86 eV. Not all of that is settled.", "It isn't known whether the defect can turn negative.", "At a charge of +1, it has 4 P at 2.51 Å, where In had 4 P at 2.54 Å. At a charge of 0 the defect has the localised electron. 33% of its orbital is on one Sn, with 42% in all on four P nearby. The Sn's 4 bonds to P, of 2.51 Å, lengthen by 0.09 Å.", "At a charge of −1 it or the atoms near it can rearrange, but the best such structure that was found misses being stable by 0.13 eV where it comes nearest: it has 3 P at 2.56 to 2.62 Å, where In had 4 P at 2.54 Å (of which 1 P is now 3.12 Å away), and lies 0.9 Å off the site.", "These energies put the crystal 14 meV per atom above its competing phases of other formulas, which is within the functional's error, so it is taken as level with them, which narrows the chemical potentials' range or fixes them.", "The following capture's numbers are only for information, and aren't settled, since the energy of one of its two charges isn't. At a charge of 0 the defect can capture a hole from the valence-band top, which frees 1.88 eV. The atoms then move, by 1.6 amu^½ Å in mass-weighted distance, and give 0.25 eV to phonons, so the emission peaks at 1.63 eV. Of that relaxation, 0.06 eV is the correction for the cell's size, mostly for the ions' polarisation beyond it. The motion and its forces are only those within the cell. By the forces that set off that motion, the phonons' mean energy is 38 meV, and so the Huang–Rhys factor is 6.5. That makes the band 0.23 eV wide at half its height in the cold, and 0.29 eV at 300 K. The two states' parabolas cross 2.7 eV up, which is the classical barrier to capture without light. Any error in HSE06's gap passes into these energies.", "At a charge of 0 the electron is loosely trapped. In our tests such ones came out up to 1.1 eV deeper than in HSE06, so that charge's energy and levels aren't settled.", "These numbers aren't settled, and are only for information. With the Fermi level at the valence-band top, the formation energy came out at 0.89 eV at a charge of 0. A localised carrier's energy is from an orbital of the distorted cell without it, and moves with its band edge from r²SCAN to HSE06. Counted from the valence-band top, the runs put the level (+1/0) at 1.88 eV.", "With the Fermi level less than 0.99 eV above the valence-band top its energy is below zero, so it would form until it had pushed the Fermi level back.", "The chemical potentials rest on energies at 0 K in r²SCAN, by our DFT code, of the elements, the host and any competing phases, each relaxed within its symmetry and searched for lower magnetic states in small cells. Those phases were picked from lists of known and predicted crystals by earlier calculations and learned potentials' estimates, so one may have been missed. Unmeasured cells that seem to be only the host with a little of the guest weren't counted.", "The formation energy depends only on the difference between the two chemical potentials, and other pairs may give the same."], "on HSE06": ["Our DFT code then relaxed the perfect cell and five of the defect's structures in HSE06, on the same lattice. The perfect cell's atoms hardly moved. The valence-band top and the gap of 2.27 eV are HSE06's by our DFT code for the crystal's own cell, whose atoms were relaxed likewise, but on a k-mesh and with its symmetry kept. That hardly changed the gap.", "At each structure's end our DFT code searched for a lower electronic state, with the net spin free. The atoms were held in that search, so it can miss a state that is lower only once they have moved. For the states that count it found none more than 0.03 eV lower.", "With r²SCAN, VASP also relaxed the states that are stable or nearly so in a larger supercell, of 96 atoms whose images lie 13.9 Å apart, and corrected them likewise. That changed their energies by −0.02 eV at +1, 0.00 eV at 0 and −0.19 eV at −1. HSE06 wasn't run in that cell, and its energies at those charges are given the same changes. Any other charge takes the change of the nearest one that was repeated without a trapped carrier. Where its own electron is spread and not trapped, that state takes the change of the one without it.", "As the Fermi level rises through the gap, the defect's charge goes from +1 to 0, then −1. (+1/0) lies 2.11 eV above the valence-band top and 0.16 eV below the conduction-band bottom. (0/−1) lies 2.17 eV above the valence-band top and 0.09 eV below the conduction-band bottom.", "Counting from the valence-band top, the study from r²SCAN's energies, in the same gap, has (+1/0) at 1.88 eV. That study's energy at a charge of 0 isn't plain r²SCAN's, whose self-interaction tends to spread a carrier. The trapped electron's energy is taken from its orbital, as calculated in the same structure without that carrier. Not all of that study's levels are settled.", "At a charge of +1, it has 4 P at 2.51 Å, where In had 4 P at 2.54 Å. At a charge of 0, with one unpaired electron and 44% of the atoms' spin on one Sn and four P, it has 4 P at 2.57 Å, where In had 4 P at 2.54 Å. At a charge of −1, it has 4 P at 2.55 to 3.11 Å, where In had 4 P at 2.54 Å, and lies 0.9 Å off the site.", "The defect's own relaxation in HSE06 gained 0.00 eV at +1, 0.01 eV at 0 and 0.02 eV at −1. With self-interaction taken out, the study in r²SCAN traps an electron 0.39 eV from the conduction-band bottom, at a charge of 0. Methods can differ by half an eV or more on such a carrier, even on one structure.", "At a charge of 0 the defect can capture a hole from the valence-band top, which frees 2.11 eV. The atoms then move, by 1.2 amu^½ Å in mass-weighted distance, and give 0.14 eV to phonons, so the emission peaks at 1.97 eV. Of that relaxation, 0.05 eV is the correction for the cell's size, mostly for the ions' polarisation beyond it. The motion and its forces are only those within the cell. By the forces that set off that motion, the phonons' mean energy is 40 meV, and so the Huang–Rhys factor is 3.6. That makes the band 0.18 eV wide at half its height in the cold, and 0.22 eV at 300 K. The two states' parabolas cross 6.7 eV up, which is the classical barrier to capture without light. Any error in HSE06's gap passes into these energies. Stiff modes rule the phonons' mean energy, so the Huang–Rhys factor is a lower bound. This hybrid's light, as it's calculated here, wasn't checked against measurement.", "No starting structure put a second electron into the first one's distortion, so a state with two may lie lower than any here, which would deepen its level or add one.", "The charge 0 is stable by only 0.03 eV, which is within this method's error, so it may not be stable at all. The level (0/−1) lies so near the conduction-band bottom that the charge −1 may not be stable."], "on DD-RSH-CAM": ["Our DFT code then relaxed the perfect cell and five of the defect's structures in DD-RSH-CAM, on the same lattice. The perfect cell's atoms moved by up to 0.01 Å, which gained 0.00 eV, and the defect's structures were given the same moves beforehand. The valence-band top and the gap of 2.38 eV are DD-RSH-CAM's by our DFT code for the crystal's own cell, whose atoms were relaxed likewise, but on a k-mesh and with its symmetry kept. That hardly changed the gap. DD-RSH-CAM's share of exact exchange falls from 100% at short range to 12% at long range, which is the inverse of the crystal's electronic permittivity, and is half way between at 0.4 Å.", "At each structure's end our DFT code searched for a lower electronic state, with the net spin free. The atoms were held in that search, so it can miss a state that is lower only once they have moved. For the states that count it found none more than 0.03 eV lower.", "With r²SCAN, VASP also relaxed the states that are stable or nearly so in a larger supercell, of 96 atoms whose images lie 13.9 Å apart, and corrected them likewise. That changed their energies by −0.02 eV at +1, 0.00 eV at 0 and −0.19 eV at −1. DD-RSH-CAM wasn't run in that cell, and its energies at those charges are given the same changes. Any other charge takes the change of the nearest one that was repeated without a trapped carrier. Where its own electron is spread and not trapped, that state takes the change of the one without it.", "As the Fermi level rises through the gap, the defect's charge seems to go from +1 to 0, then −1. (+1/0) isn't settled: at a charge of 0, the study in r²SCAN, with self-interaction taken out, traps its electron, and the hybrid binds it less than that study does, and by under 0.6 eV if at all, starting from a structure from that study. Whatever that state's energy, the charges +1 and −1 cross 2.21 eV above the valence-band top and 0.17 eV below the conduction-band bottom, so the donor level is at least that deep. (0/−1) isn't settled: at a charge of 0, the study in r²SCAN, with self-interaction taken out, traps its electron, and the hybrid binds it less than that study does, and by under 0.6 eV if at all, starting from a structure from that study. The charge of −1 may not be stable at all, since the state at a charge of 0 may lie lower.", "Counting from the valence-band top, the study from r²SCAN's energies, in HSE06's gap of 2.3 eV, has (+1/0) at 1.88 eV. That puts (+1/0) 0.39 eV below HSE06's conduction-band bottom. That study's energy at a charge of 0 isn't plain r²SCAN's, whose self-interaction tends to spread a carrier. The trapped electron's energy is taken from its orbital, as calculated in the same structure without that carrier. Not all of that study's levels are settled.", "At a charge of +1, it has 4 P at 2.52 Å, where In had 4 P at 2.54 Å. At a charge of −1, it has 4 P at 2.55 to 3.09 Å, where In had 4 P at 2.54 Å, and lies 0.9 Å off the site.", "The defect's own relaxation in DD-RSH-CAM gained 0.00 eV at +1 and 0.02 eV at −1. With self-interaction taken out, the study in r²SCAN traps an electron 0.39 eV from the conduction-band bottom, at a charge of 0. Methods can differ by half an eV or more on such a carrier, even on one structure.", "These further numbers aren't settled. A state at a charge of 0 isn't counted, since a carrier is bound less than in r²SCAN with its self-interaction taken out. If it is counted, then by DD-RSH-CAM's own states, at +1, 0 and −1, (+1/0) lies 0.23 eV below the conduction-band bottom, and (0/−1) lies 0.11 eV below the conduction-band bottom. The energy of so spread an electron depends on the cell. At its one k-point, the perfect crystal's lowest empty level lies 0.29 eV above the conduction-band bottom, and the electron gains up to 0.21 eV by exchange with itself.", "No starting structure put a second electron into the first one's distortion, so a state with two may lie lower than any here, which would deepen its level or add one."]}, "run_times": ["HSE06 single point, with a search for lower states, in our DFT code, 2 runs (48 atoms): 66 to 103 s each on 8 vCPUs (AMD EPYC, Intel Xeon).", "HSE06 relaxation, with a search for lower states, in our DFT code, 6 runs (48 atoms): 31 to 831 s each on 8 vCPUs (AMD EPYC, Intel Xeon).", "HSE06 band edges of the host in our DFT code (4 atoms): 3 s on 16 vCPUs (AMD EPYC).", "HSE06 relaxation of the host's own cell in our DFT code (4 atoms): 10 s on 8 vCPUs (Intel Xeon).", "HSE06 band edges of the host in our DFT code (4 atoms): 5 s on 8 vCPUs (AMD EPYC).", "DD-RSH-CAM single point, with a search for lower states, in our DFT code (48 atoms): 85 s on 8 vCPUs (AMD EPYC).", "DD-RSH-CAM relaxation, with a search for lower states, in our DFT code, 6 runs (48 atoms): 56 to 387 s each on 8 vCPUs (AMD EPYC, Intel Xeon).", "DD-RSH-CAM band edges of the host in our DFT code (4 atoms): 5 s on 16 vCPUs (AMD EPYC).", "DD-RSH-CAM relaxation of the host's own cell in our DFT code (4 atoms): 28 s on 8 vCPUs (Intel Xeon).", "DD-RSH-CAM band edges of the host in our DFT code (4 atoms): 12 s on 8 vCPUs (Intel Xeon).", "HSE06 single point of a reference in our DFT code, 2 runs (1 to 2 atoms): 12 to 15 s each on 8 vCPUs (AMD EPYC).", "r²SCAN single point, with a search for lower states, in our DFT code, 3 runs (48 atoms): 32 to 80 s each on 8 vCPUs (Intel Xeon).", "r²SCAN single point of a reference in our DFT code, 2 runs (1 to 2 atoms): 4 to 5 s each on 8 vCPUs (AMD EPYC)."]}